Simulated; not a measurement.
{"material": "amorphous SiO₂/largely crystalline HfO₂ with an oxide layer of 75% Ra and 25% Dy", "family": "dipole layers between amorphous silica and largely crystalline hafnia", "design": {"dopant": "Ra", "codopant": "Dy", "share": 25}, "added_cations_1e14_per_cm2": {"Dy": 1.81, "Ra": 5.44}, "method": "Learned potentials made this structure. NEP89 quenched the two films, and PET-MAD relaxed them, and then, with every mass set to 25 u, melted the middle of the stack at 5000 K, held it at 3200 K for 4.5 ps, cooled it to 1400 K in 9 ps and then to 100 K, and relaxed it. r²SCAN in our DFT code at 500 eV (PAW, Γ point, dipole correction) then relaxed it for up to 12 steps, towards 0.12 eV/Å. Atoms tagged 0 stayed where the potentials put them, and those tagged 2 moved as one body. The undoped stacks' and crystalline oxides' values were calculated beforehand in our DFT code, with the same PAW files. A threshold shift is the vacuum step of a blank, which is the same stack with a layer of HfO₂, less this stack's. The learned potential is poor for open 4f shells, so it melted Y in place of Dy, and only the DFT relaxation tells the two apart. There Dy is trivalent, with its 4f electrons held in the core, so their levels are left out of the gap.", "check_against_measurements": "This method missed its check: for six elements, differences between mean shifts were 0.32 V off, where 0.25 was allowed and predicting no change gives 0.44. That supports a large change's direction, and not its size. The other quantities are unchecked. Measured with Dy alone, in other stacks: about −0.25 V from a 1 nm cap, of which an unknown share reached the interface (Van Elshocht et al., Journal of Vacuum Science and Technology B 27, 209, 2009). No measured shift was compared for Ra.", "limits": "There is no silicon channel, gate metal or fixed charge, and the layer was put at the interface by hand. The potentials have no explicit long-range electrostatics. PET-MAD's energies favour large dipoles more than r²SCAN's do, so it probably exaggerates differences between layers. The slab's free faces can set its gap. The melt's height is fixed by an assumed volume for each oxide, which the added thickness mostly repeats.", "note": "This is one small glass. Its step scatters from glass to glass by 0.6 to 1.2 V, depending on the layer, so only the mean of many is a prediction. A state's shares are as our DFT code divides it among the atoms, and another division would give other shares.", "caution": "Some of these results are doubtful; see the notes after them.", "zero_of_the_shifts": "The blank only adds HfO₂ to HfO₂, which should shift nothing, yet its vacuum step lies 0.26 ± 0.05 V from that of the stack with no layer, for an unknown cause. So the zero of these shifts is unsure by about that much, and those from the blank were mostly more negative than the measured ones.", "threshold_shift_of_all_cells_V": {"mean": -1.025, "standard_error": 0.08, "cells": 124, "mean_from_the_stack_with_no_layer": -0.768}, "r2SCAN": {"vacuum_step_hafnia_less_silica_eV": -2.276, "slab_gap_eV": 3.34, "highest_filled_state_shares": {"O": 0.92, "Si": 0.03, "Hf": 0.0, "Ra": 0.04, "Dy": 0.0}, "lowest_empty_state_shares": {"O": 0.4, "Si": 0.0, "Hf": 0.6, "Ra": 0.0, "Dy": 0.0}, "threshold_shift_V": 0.706, "largest_force_left_eV_per_angstrom": 0.069, "dopants": {"Dy": {"effective_coordination_number": 5.12, "oxygen_bond_angstrom": 2.249, "share_of_its_oxygens_on_Si": 0.9, "share_of_its_oxygens_on_Hf": 0.1}, "Ra": {"effective_coordination_number": 5.71, "oxygen_bond_angstrom": 2.799, "share_of_its_oxygens_on_Si": 0.54, "share_of_its_oxygens_on_Hf": 0.54}}, "Si_O_Si_bridges": 41, "oxygens_on_one_Si": 14, "O_O_bonds": 0}, "structure_from_the_learned_potentials": {"cell_angstrom": [10.5, 10.5, 30.0], "elements": "O Si Si O O Si Si O O Si O O O O O O Si Si O O O O O Si O O O O O Si O O Si Si Si O O O O O Si O Si O O Si O Si O O O O O O Si Si Si O Si O Si O O O O O Si Si Si O O O O O O O Hf O O Hf Hf O Hf O Hf O O Hf O O O Hf O O Hf O Hf O O Hf O O O O Hf O O O Hf Hf O O O Hf O Hf O Hf O O O Hf O Hf O Hf O O O Hf O O Hf O O Hf O Hf O O O Hf O O Ra Ra O Ra O O Ra Dy O Ra O Dy O O Ra O O", "tags": "01110110100100100000110011110000010110001101001101000110001101001101100012212112121121211212222111121122221221122221211121122112121112212211212211111111111111111", "positions_angstrom": [[3.617, 1.126, 7.474], [9.352, 1.617, 12.144], [10.212, 5.466, 15.388], [7.671, 1.754, 12.17], [2.63, 7.328, 5.647], [6.444, 5.942, 12.074], [3.657, 1.765, 11.459], [6.095, 4.151, 5.884], [7.38, 9.146, 11.913], [1.507, 3.139, 6.27], [9.418, 0.23, 6.101], [1.456, 7.869, 9.915], [2.141, 4.634, 6.031], [0.182, 6.115, 6.093], [6.273, 3.032, 10.24], [10.441, 2.784, 5.938], [6.279, 2.517, 6.075], [1.749, 6.162, 6.423], [7.219, 9.412, 6.953], [8.988, 1.961, 8.024], [3.01, 0.702, 12.545], [9.992, 3.047, 12.528], [2.459, 2.173, 5.373], [8.832, 9.543, 7.054], [5.687, 6.945, 13.15], [4.543, 8.38, 11.18], [9.628, 8.158, 10.674], [4.31, 9.146, 13.697], [9.32, 8.074, 6.658], [2.61, 7.685, 8.743], [4.846, 8.746, 6.414], [6.202, 2.205, 7.674], [6.778, 5.261, 6.875], [8.495, 8.048, 11.85], [9.443, 6.507, 7.029], [9.75, 1.176, 10.59], [0.573, 5.529, 14.003], [1.699, 2.822, 7.865], [9.465, 6.393, 8.661], [7.808, 2.2, 5.623], [3.771, 0.237, 13.961], [5.592, 6.054, 10.708], [3.26, 8.761, 6.191], [0.262, 5.776, 11.065], [5.09, 1.649, 5.358], [9.194, 1.832, 6.399], [2.949, 1.605, 9.989], [4.372, 7.85, 12.719], [9.324, 9.931, 8.552], [6.875, 4.585, 12.766], [3.969, 6.852, 9.057], [2.619, 8.9, 7.668], [6.53, 4.688, 8.375], [7.886, 6.523, 11.55], [6.625, 1.602, 10.917], [3.077, 2.262, 8.501], [6.088, 8.315, 7.32], [6.265, 6.781, 6.83], [10.486, 6.939, 9.959], [9.246, 7.798, 13.27], [3.602, 1.123, 5.843], [5.18, 1.117, 11.433], [8.343, 5.433, 6.53], [1.749, 6.509, 8.031], [7.35, 0.731, 9.769], [1.785, 4.428, 19.067], [5.746, 3.326, 8.752], [8.884, 0.845, 9.237], [5.136, 7.442, 9.991], [5.972, 8.356, 8.953], [3.092, 10.142, 5.34], [4.138, 3.494, 8.601], [3.261, 2.871, 17.359], [0.202, 7.844, 22.636], [0.251, 9.595, 24.591], [9.568, 5.912, 20.168], [1.617, 9.593, 23.116], [4.247, 2.87, 20.466], [0.553, 4.479, 16.403], [6.866, 2.586, 23.134], [0.056, 7.729, 20.528], [5.455, 0.841, 22.646], [7.877, 2.29, 18.851], [0.606, 9.773, 16.526], [9.458, 4.337, 24.226], [3.16, 6.227, 17.297], [8.31, 9.591, 24.656], [0.288, 4.393, 20.499], [1.017, 7.661, 18.697], [7.977, 4.336, 22.848], [9.534, 3.0, 19.836], [6.866, 6.087, 23.134], [3.053, 9.591, 24.65], [8.312, 6.09, 24.656], [1.617, 2.592, 23.113], [6.326, 9.579, 20.859], [5.362, 7.633, 20.502], [6.65, 3.946, 18.798], [8.809, 0.507, 19.622], [6.869, 9.588, 23.13], [0.869, 9.612, 20.887], [3.59, 8.13, 19.794], [5.496, 2.586, 24.607], [5.45, 4.336, 22.648], [1.616, 6.093, 23.116], [2.732, 7.843, 22.832], [4.396, 5.725, 19.992], [7.98, 7.838, 22.843], [9.456, 7.839, 24.226], [5.695, 4.29, 20.536], [6.683, 6.078, 21.02], [5.452, 7.832, 22.647], [8.31, 2.586, 24.66], [9.458, 0.84, 24.225], [5.497, 6.085, 24.607], [2.679, 6.425, 19.222], [0.2, 4.342, 22.635], [5.292, 0.988, 20.535], [6.35, 0.819, 18.776], [8.209, 9.269, 17.043], [0.253, 2.592, 24.592], [2.68, 2.408, 19.226], [6.748, 2.478, 20.985], [4.199, 4.34, 24.228], [5.495, 9.589, 24.597], [2.553, 4.524, 16.553], [1.494, 6.212, 20.99], [2.734, 0.841, 22.83], [9.099, 8.394, 19.31], [4.199, 7.839, 24.228], [3.234, 4.392, 14.748], [10.026, 6.884, 16.179], [0.108, 0.932, 20.401], [2.73, 4.345, 22.832], [0.252, 6.09, 24.593], [7.465, 9.579, 18.89], [0.205, 0.846, 22.634], [4.2, 0.839, 24.227], [1.126, 1.195, 18.736], [1.395, 2.552, 20.988], [7.983, 0.839, 22.84], [10.068, 8.471, 17.346], [3.054, 2.592, 24.643], [3.053, 6.094, 24.648], [1.025, 8.995, 12.878], [0.051, 1.734, 15.696], [8.305, 2.283, 17.002], [7.978, 5.946, 18.064], [6.305, 7.926, 18.77], [3.487, 3.264, 11.996], [7.327, 9.819, 14.32], [9.241, 5.06, 12.688], [8.777, 4.88, 14.976], [5.895, 3.418, 14.88], [3.057, 6.94, 12.815], [2.318, 4.919, 12.78], [3.652, 0.622, 19.534], [5.097, 1.015, 14.431], [3.12, 9.639, 17.392], [9.732, 0.534, 13.288], [2.578, 0.145, 15.005]]}, "structure_after_r2SCAN": {"cell_angstrom": [10.5, 10.5, 30.0], "elements": "O Si Si O O Si Si O O Si O O O O O O Si Si O O O O O Si O O O O O Si O O Si Si Si O O O O O Si O Si O O Si O Si O O O O O O Si Si Si O Si O Si O O O O O Si Si Si O O O O O O O Hf O O Hf Hf O Hf O Hf O O Hf O O O Hf O O Hf O Hf O O Hf O O O O Hf O O O Hf Hf O O O Hf O Hf O Hf O O O Hf O Hf O Hf O O O Hf O O Hf O O Hf O Hf O O O Hf O O Ra Ra O Ra O O Ra Dy O Ra O Dy O O Ra O O", "tags": "01110110100100100000110011110000010110001101001101000110001101001101100012212112121121211212222111121122221221122221211121122112121112212211212211111111111111111", "positions_angstrom": [[3.617, 1.126, 7.474], [9.342, 1.608, 12.102], [10.199, 5.204, 15.276], [7.65, 1.72, 12.146], [2.63, 7.328, 5.647], [6.446, 5.945, 12.019], [3.638, 1.689, 11.414], [6.095, 4.151, 5.884], [7.358, 9.127, 11.758], [1.507, 3.139, 6.27], [9.418, 0.23, 6.101], [1.469, 7.875, 9.912], [2.141, 4.634, 6.031], [0.182, 6.115, 6.093], [6.284, 3.02, 10.231], [10.441, 2.784, 5.938], [6.279, 2.517, 6.075], [1.749, 6.162, 6.423], [7.219, 9.412, 6.953], [8.988, 1.961, 8.024], [3.001, 0.595, 12.464], [9.974, 3.038, 12.472], [2.459, 2.173, 5.373], [8.832, 9.543, 7.054], [5.717, 6.958, 13.112], [4.529, 8.386, 11.178], [9.66, 8.146, 10.669], [4.211, 9.057, 13.724], [9.32, 8.074, 6.658], [2.61, 7.685, 8.743], [4.846, 8.746, 6.414], [6.202, 2.205, 7.674], [6.778, 5.261, 6.875], [8.462, 8.021, 11.775], [9.443, 6.507, 7.029], [9.742, 1.199, 10.552], [0.534, 5.479, 13.91], [1.699, 2.822, 7.865], [9.465, 6.393, 8.661], [7.808, 2.2, 5.623], [3.755, 0.19, 13.896], [5.544, 6.045, 10.69], [3.26, 8.761, 6.191], [0.285, 5.76, 11.029], [5.09, 1.649, 5.358], [9.194, 1.832, 6.399], [2.913, 1.561, 9.951], [4.36, 7.803, 12.701], [9.324, 9.931, 8.552], [6.897, 4.593, 12.689], [3.969, 6.852, 9.057], [2.619, 8.9, 7.668], [6.53, 4.688, 8.375], [7.862, 6.509, 11.413], [6.615, 1.569, 10.883], [3.077, 2.262, 8.501], [6.088, 8.315, 7.32], [6.265, 6.781, 6.83], [10.502, 6.934, 9.944], [9.137, 7.728, 13.221], [3.602, 1.123, 5.843], [5.162, 1.064, 11.328], [8.343, 5.433, 6.53], [1.749, 6.509, 8.031], [7.34, 0.716, 9.727], [1.679, 4.223, 18.838], [5.746, 3.326, 8.752], [8.877, 0.842, 9.226], [5.13, 7.454, 9.992], [5.972, 8.356, 8.953], [3.092, 10.142, 5.34], [4.138, 3.494, 8.601], [3.268, 2.734, 17.184], [0.032, 7.622, 22.384], [0.081, 9.373, 24.339], [9.473, 5.674, 19.793], [1.447, 9.372, 22.864], [4.148, 2.652, 20.215], [0.59, 4.135, 16.136], [6.696, 2.365, 22.882], [-0.106, 7.503, 20.272], [5.284, 0.62, 22.394], [7.781, 2.079, 18.554], [0.59, 9.359, 16.157], [9.287, 4.116, 23.974], [3.036, 6.132, 17.117], [8.14, 9.369, 24.404], [0.154, 4.171, 20.213], [0.95, 7.546, 18.541], [7.807, 4.115, 22.596], [9.439, 2.744, 19.583], [6.696, 5.866, 22.882], [2.882, 9.37, 24.398], [8.141, 5.869, 24.404], [1.446, 2.371, 22.861], [6.226, 9.361, 20.636], [5.257, 7.428, 20.234], [6.559, 3.73, 18.542], [8.725, 0.289, 19.326], [6.699, 9.367, 22.878], [0.717, 9.397, 20.688], [3.456, 7.911, 19.678], [5.326, 2.365, 24.355], [5.28, 4.114, 22.396], [1.446, 5.872, 22.864], [2.562, 7.622, 22.58], [4.31, 5.51, 19.689], [7.81, 7.617, 22.591], [9.286, 7.618, 23.974], [5.6, 4.076, 20.256], [6.558, 5.861, 20.781], [5.281, 7.611, 22.395], [8.14, 2.365, 24.408], [9.288, 0.618, 23.973], [5.326, 5.863, 24.355], [2.558, 6.225, 19.038], [0.03, 4.12, 22.383], [5.195, 0.773, 20.266], [6.259, 0.61, 18.526], [8.14, 9.004, 16.808], [0.083, 2.371, 24.34], [2.599, 2.183, 18.967], [6.629, 2.269, 20.758], [4.029, 4.119, 23.976], [5.325, 9.367, 24.345], [2.554, 4.372, 16.361], [1.34, 5.981, 20.772], [2.564, 0.619, 22.578], [8.939, 8.176, 19.114], [4.029, 7.618, 23.976], [3.273, 4.367, 14.596], [10.014, 6.511, 16.233], [0.002, 0.721, 20.123], [2.56, 4.124, 22.58], [0.082, 5.869, 24.341], [7.375, 9.367, 18.609], [0.035, 0.625, 22.382], [4.03, 0.618, 23.975], [1.04, 0.955, 18.47], [1.286, 2.324, 20.742], [7.813, 0.618, 22.588], [10.018, 8.228, 17.143], [2.883, 2.37, 24.391], [2.883, 5.872, 24.396], [1.01, 8.892, 12.824], [0.175, 1.443, 15.566], [8.188, 2.054, 16.723], [7.71, 5.808, 17.646], [6.092, 7.801, 18.468], [3.477, 3.184, 11.948], [7.323, 9.835, 14.17], [9.211, 5.053, 12.589], [8.731, 4.707, 14.876], [6.038, 3.255, 14.746], [3.067, 6.86, 12.751], [2.298, 4.856, 12.669], [3.575, 0.401, 19.258], [5.109, 0.937, 14.279], [3.103, 9.305, 17.146], [9.724, 0.49, 13.195], [2.588, 0.216, 14.972]]}, "notes_on_the_results": {"known_limit": "Where our DFT code holds a lanthanide's 4f shell in the core, it uses pslibrary's PAW files with an added f projector. That projector was set by agreement with VASP, so a repeat in VASP isn't wholly independent. "}, "run_times": ["melt and quench of 2 cells with the learned potential PET-MAD, 64 runs (161 atoms): 2,037 to 5,938 s each on 4 vCPUs (AMD EPYC, Intel Xeon).", "r²SCAN relaxation in our DFT code, 127 runs (161 atoms): 320 to 2,757 s each on 16 vCPUs (AMD EPYC, Intel Xeon).", "HSE06 single point in our DFT code, 4 runs (161 atoms): 553 to 1,303 s each on 16 vCPUs (AMD EPYC, Intel Xeon)."]}